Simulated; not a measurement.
{"material": "amorphous Be₀.₉Ti₀.₁O₁.₁ on 4H-SiC", "family": "amorphous insulators on GaN and silicon carbide", "design": {"channel": "4H-SiC", "host": "Be", "guest": "Ti", "share": 0.1, "nitrogen": 0}, "what": "one periodic stack of amorphous Be₀.₉Ti₀.₁O₁.₁ and 4H-SiC(0001), with two interfaces", "formula": "Be57Ti6C120H24O81Si120", "method": "Quenched from the melt with the learned potential PET-MAD, and partly relaxed in r²SCAN with the channel's inner planes held. The barriers use this stack's line-up, HSE06 edges for the channel, and dielectric-dependent PBE0 edges for the vibrating glass. The channel is two mirrored halves, whose backs are capped with hydrogen and face each other across a gap.", "check_against_measurements": {"summary": "Barriers for holes were compared with 18 photoemission values from three groups, mostly of simple oxides on GaN. A change of insulator within one group's values was 0.63 eV off, against 1.03 eV for predicting no change, but among the metal oxides alone it was hardly better than predicting no change. Barriers for electrons failed the same check (1.6 eV off, no better than no change), and oxynitrides, the interface's own dipole and the other properties are unchecked.", "properties": {"barrier for holes": {"bar": "missed, with an error in a change of 0.63 eV, where 0.5 was allowed and predicting no change gives 1.03", "least_change_taken_as_resolved": "0.65 eV"}}, "failed": {"barrier for electrons": "an error in a change of 1.63 eV, against a bar of 0.50 and 1.60 for predicting no change"}}, "known_limit": "Against 12 measured cases on GaN and SiC, ten of this method's conduction edges were within about 0.8 eV, as often high as low. MgO's was about 3 eV too low, and that of an oxide of Al and Ti 1.5 eV too high. So a change in the barrier for electrons between insulators was no better than predicting none.", "caveats": ["By our own rule, a cell is partly crystallised if its cations' strongest Bragg peak is over half a perfect crystal's. Glassy ones have 0.15 to 0.4 of it, and some lie between.", "The hybrid's gaps of these glasses can miss those of real films by about 2 eV either way. Silica's is 9.9 eV against a measured 8.9 (Afanas'ev and Stesmans, 2000), and MgO's barriers on GaN are 2.3 eV for holes and 0.1 for electrons, against a measured 1.2 and 2.8 (Supardan and colleagues, 2019)."], "quench_ps": 14.1, "partly_crystallised": false, "strongest_bragg_peak_of_the_cations": 0.169, "barriers_ev": {"electrons": 1.393, "holes": 2.143}, "r2scan_gap_at_one_k_point_ev": 2.341, "largest_force_left_ev_angstrom": 0.076, "structure_from_learned_potential": {"lattice_angstrom": [[9.228, 5.328, 0.0], [-9.228, 5.328, 0.0], [0.0, 0.0, 43.684]], "sites_fractional": [["Si", 0.9975, 0.4991, 0.6266], ["Si", 0.1678, 0.8343, 0.6279], ["Si", 0.9981, 0.9992, 0.6273], ["Si", 0.1634, 0.3339, 0.6286], ["Si", 0.3378, 0.6694, 0.6295], ["Si", 0.33, 0.1661, 0.6288], ["Si", 0.4975, 0.499, 0.6276], ["Si", 0.6656, 0.8312, 0.6276], ["Si", 0.4984, 0.0029, 0.6274], ["Si", 0.6637, 0.333, 0.6257], ["Si", 0.8333, 0.6643, 0.6277], ["Si", 0.8336, 0.1704, 0.6276], ["C", 0.1685, 0.6663, 0.6142], ["C", 0.332, 0.0017, 0.6128], ["C", 0.1646, 0.1674, 0.6141], ["C", 0.3318, 0.5008, 0.6141], ["C", 0.501, 0.8351, 0.6138], ["C", 0.4958, 0.3329, 0.6131], ["C", 0.6661, 0.6656, 0.6134], ["C", 0.8307, 1.0, 0.6139], ["C", 0.6661, 0.1666, 0.6127], ["C", 0.8322, 0.4994, 0.6122], ["C", 0.9996, 0.8329, 0.6134], ["C", 0.9995, 0.3343, 0.6124], ["Si", 0.1675, 0.6666, 0.5703], ["Si", 0.333, 0.0005, 0.5699], ["Si", 0.1665, 0.1669, 0.5702], ["Si", 0.3326, 0.5002, 0.5703], ["Si", 0.5, 0.8335, 0.5701], ["Si", 0.4988, 0.3331, 0.5698], ["Si", 0.6666, 0.6664, 0.5699], ["Si", 0.8325, 0.9999, 0.57], ["Si", 0.6666, 0.1664, 0.5696], ["Si", 0.8332, 0.5, 0.5694], ["Si", 0.0001, 0.8333, 0.57], ["Si", 0.0, 0.3336, 0.5696], ["C", 0.1667, 0.5, 0.5554], ["C", 0.3333, 0.8333, 0.5554], ["C", 0.1667, 1.0, 0.5554], ["C", 0.3333, 0.3333, 0.5554], ["C", 0.5, 0.6667, 0.5554], ["C", 0.5, 0.1667, 0.5554], ["C", 0.6667, 0.5, 0.5554], ["C", 0.8333, 0.8333, 0.5554], ["C", 0.6667, 1.0, 0.5554], ["C", 0.8333, 0.3333, 0.5554], ["C", 0.0, 0.6667, 0.5554], ["C", 0.0, 0.1667, 0.5554], ["Si", 0.1667, 0.5, 0.5121], ["Si", 0.3333, 0.8333, 0.5121], ["Si", 0.1667, 1.0, 0.5121], ["Si", 0.3333, 0.3333, 0.5121], ["Si", 0.5, 0.6667, 0.5121], ["Si", 0.5, 0.1667, 0.5121], ["Si", 0.6667, 0.5, 0.5121], ["Si", 0.8333, 0.8333, 0.5121], ["Si", 0.6667, 1.0, 0.5121], ["Si", 0.8333, 0.3333, 0.5121], ["Si", 0.0, 0.6667, 0.5121], ["Si", 0.0, 0.1667, 0.5121], ["C", 0.1667, 0.6667, 0.4976], ["C", 0.3333, 0.0, 0.4976], ["C", 0.1667, 0.1667, 0.4976], ["C", 0.3333, 0.5, 0.4976], ["C", 0.5, 0.8333, 0.4976], ["C", 0.5, 0.3333, 0.4976], ["C", 0.6667, 0.6667, 0.4976], ["C", 0.8333, 0.0, 0.4976], ["C", 0.6667, 0.1667, 0.4976], ["C", 0.8333, 0.5, 0.4976], ["C", 0.0, 0.8333, 0.4976], ["C", 0.0, 0.3333, 0.4976], ["Si", 0.1667, 0.6667, 0.4544], ["Si", 0.3333, 0.0, 0.4544], ["Si", 0.1667, 0.1667, 0.4544], ["Si", 0.3333, 0.5, 0.4544], ["Si", 0.5, 0.8333, 0.4544], ["Si", 0.5, 0.3333, 0.4544], ["Si", 0.6667, 0.6667, 0.4544], ["Si", 0.8333, 0.0, 0.4544], ["Si", 0.6667, 0.1667, 0.4544], ["Si", 0.8333, 0.5, 0.4544], ["Si", 0.0, 0.8333, 0.4544], ["Si", 0.0, 0.3333, 0.4544], ["C", 1.0, 0.5, 0.4401], ["C", 0.1667, 0.8333, 0.4401], ["C", 0.0, 0.0, 0.4401], ["C", 0.1667, 0.3333, 0.4401], ["C", 0.3333, 0.6667, 0.4401], ["C", 0.3333, 0.1667, 0.4401], ["C", 0.5, 0.5, 0.4401], ["C", 0.6667, 0.8333, 0.4401], ["C", 0.5, 1.0, 0.4401], ["C", 0.6667, 0.3333, 0.4401], ["C", 0.8333, 0.6667, 0.4401], ["C", 0.8333, 0.1667, 0.4401], ["Si", 1.0, 0.5, 0.3968], ["Si", 0.1667, 0.8333, 0.3968], ["Si", 0.0, 0.0, 0.3968], ["Si", 0.1667, 0.3333, 0.3968], ["Si", 0.3333, 0.6667, 0.3968], ["Si", 0.3333, 0.1667, 0.3968], ["Si", 0.5, 0.5, 0.3968], ["Si", 0.6667, 0.8333, 0.3968], ["Si", 0.5, 1.0, 0.3968], ["Si", 0.6667, 0.3333, 0.3968], ["Si", 0.8333, 0.6667, 0.3968], ["Si", 0.8333, 0.1667, 0.3968], ["C", 0.1667, 0.6667, 0.3823], ["C", 0.3333, 0.0, 0.3823], ["C", 0.1667, 0.1667, 0.3823], ["C", 0.3333, 0.5, 0.3823], ["C", 0.5, 0.8333, 0.3823], ["C", 0.5, 0.3333, 0.3823], ["C", 0.6667, 0.6667, 0.3823], ["C", 0.8333, 0.0, 0.3823], ["C", 0.6667, 0.1667, 0.3823], ["C", 0.8333, 0.5, 0.3823], ["C", 0.0, 0.8333, 0.3823], ["C", 0.0, 0.3333, 0.3823], ["H", 0.1667, 0.6667, 0.3578], ["H", 0.3333, 0.0, 0.3578], ["H", 0.1667, 0.1667, 0.3578], ["H", 0.3333, 0.5, 0.3578], ["H", 0.5, 0.8333, 0.3578], ["H", 0.5, 0.3333, 0.3578], ["H", 0.6667, 0.6667, 0.3578], ["H", 0.8333, 0.0, 0.3578], ["H", 0.6667, 0.1667, 0.3578], ["H", 0.8333, 0.5, 0.3578], ["H", 0.0, 0.8333, 0.3578], ["H", 0.0, 0.3333, 0.3578], ["Si", 0.9954, 0.5043, 0.0014], ["Si", 0.1705, 0.8409, 0.9999], ["Si", 0.0053, 0.0049, 0.9999], ["Si", 0.1639, 0.3432, 0.9991], ["Si", 0.3289, 0.6729, 0.9981], ["Si", 0.332, 0.1705, 0.0004], ["Si", 0.5032, 0.5026, 0.9995], ["Si", 0.6753, 0.8395, 0.9975], ["Si", 0.5037, 0.0091, 0.0008], ["Si", 0.6642, 0.3378, 0.0014], ["Si", 0.8398, 0.6721, 0.001], ["Si", 0.8335, 0.1754, 0.0014], ["C", 0.1653, 0.6713, 0.0142], ["C", 0.3356, 0.0045, 0.015], ["C", 0.1659, 0.1751, 0.0137], ["C", 0.3353, 0.507, 0.0123], ["C", 0.5025, 0.8371, 0.0114], ["C", 0.4986, 0.3366, 0.015], ["C", 0.6699, 0.6714, 0.0134], ["C", 0.8367, 0.0066, 0.0133], ["C", 0.6675, 0.1727, 0.0159], ["C", 0.8309, 0.5036, 0.0154], ["C", 0.004, 0.8389, 0.0152], ["C", 0.0, 0.3397, 0.0154], ["Si", 0.1666, 0.6677, 0.0575], ["Si", 0.3336, 0.0006, 0.0578], ["Si", 0.1661, 0.1683, 0.0573], ["Si", 0.3336, 0.5012, 0.0568], ["Si", 0.5005, 0.8335, 0.0566], ["Si", 0.4996, 0.3337, 0.0579], ["Si", 0.6672, 0.6676, 0.0572], ["Si", 0.8339, 0.0008, 0.0572], ["Si", 0.6666, 0.1677, 0.0584], ["Si", 0.8328, 0.5006, 0.0582], ["Si", 0.0009, 0.8343, 0.0579], ["Si", 0.0002, 0.3341, 0.0581], ["C", 0.1667, 0.5, 0.0719], ["C", 0.3333, 0.8333, 0.0719], ["C", 0.1667, 1.0, 0.0719], ["C", 0.3333, 0.3333, 0.0719], ["C", 0.5, 0.6667, 0.0719], ["C", 0.5, 0.1667, 0.0719], ["C", 0.6667, 0.5, 0.0719], ["C", 0.8333, 0.8333, 0.0719], ["C", 0.6667, 1.0, 0.0719], ["C", 0.8333, 0.3333, 0.0719], ["C", 0.0, 0.6667, 0.0719], ["C", 0.0, 0.1667, 0.0719], ["Si", 0.1667, 0.5, 0.1153], ["Si", 0.3333, 0.8333, 0.1153], ["Si", 0.1667, 1.0, 0.1153], ["Si", 0.3333, 0.3333, 0.1153], ["Si", 0.5, 0.6667, 0.1153], ["Si", 0.5, 0.1667, 0.1153], ["Si", 0.6667, 0.5, 0.1153], ["Si", 0.8333, 0.8333, 0.1153], ["Si", 0.6667, 1.0, 0.1153], ["Si", 0.8333, 0.3333, 0.1153], ["Si", 0.0, 0.6667, 0.1153], ["Si", 0.0, 0.1667, 0.1153], ["C", 0.1667, 0.6667, 0.1297], ["C", 0.3333, 0.0, 0.1297], ["C", 0.1667, 0.1667, 0.1297], ["C", 0.3333, 0.5, 0.1297], ["C", 0.5, 0.8333, 0.1297], ["C", 0.5, 0.3333, 0.1297], ["C", 0.6667, 0.6667, 0.1297], ["C", 0.8333, 0.0, 0.1297], ["C", 0.6667, 0.1667, 0.1297], ["C", 0.8333, 0.5, 0.1297], ["C", 0.0, 0.8333, 0.1297], ["C", 0.0, 0.3333, 0.1297], ["Si", 0.1667, 0.6667, 0.1729], ["Si", 0.3333, 0.0, 0.1729], ["Si", 0.1667, 0.1667, 0.1729], ["Si", 0.3333, 0.5, 0.1729], ["Si", 0.5, 0.8333, 0.1729], ["Si", 0.5, 0.3333, 0.1729], ["Si", 0.6667, 0.6667, 0.1729], ["Si", 0.8333, 0.0, 0.1729], ["Si", 0.6667, 0.1667, 0.1729], ["Si", 0.8333, 0.5, 0.1729], ["Si", 0.0, 0.8333, 0.1729], ["Si", 0.0, 0.3333, 0.1729], ["C", 1.0, 0.5, 0.1872], ["C", 0.1667, 0.8333, 0.1872], ["C", 0.0, 0.0, 0.1872], ["C", 0.1667, 0.3333, 0.1872], ["C", 0.3333, 0.6667, 0.1872], ["C", 0.3333, 0.1667, 0.1872], ["C", 0.5, 0.5, 0.1872], ["C", 0.6667, 0.8333, 0.1872], ["C", 0.5, 1.0, 0.1872], ["C", 0.6667, 0.3333, 0.1872], ["C", 0.8333, 0.6667, 0.1872], ["C", 0.8333, 0.1667, 0.1872], ["Si", 1.0, 0.5, 0.2306], ["Si", 0.1667, 0.8333, 0.2306], ["Si", 0.0, 0.0, 0.2306], ["Si", 0.1667, 0.3333, 0.2306], ["Si", 0.3333, 0.6667, 0.2306], ["Si", 0.3333, 0.1667, 0.2306], ["Si", 0.5, 0.5, 0.2306], ["Si", 0.6667, 0.8333, 0.2306], ["Si", 0.5, 1.0, 0.2306], ["Si", 0.6667, 0.3333, 0.2306], ["Si", 0.8333, 0.6667, 0.2306], ["Si", 0.8333, 0.1667, 0.2306], ["C", 0.1667, 0.6667, 0.245], ["C", 0.3333, 0.0, 0.245], ["C", 0.1667, 0.1667, 0.245], ["C", 0.3333, 0.5, 0.245], ["C", 0.5, 0.8333, 0.245], ["C", 0.5, 0.3333, 0.245], ["C", 0.6667, 0.6667, 0.245], ["C", 0.8333, 0.0, 0.245], ["C", 0.6667, 0.1667, 0.245], ["C", 0.8333, 0.5, 0.245], ["C", 0.0, 0.8333, 0.245], ["C", 0.0, 0.3333, 0.245], ["H", 0.1667, 0.6667, 0.2695], ["H", 0.3333, 0.0, 0.2695], ["H", 0.1667, 0.1667, 0.2695], ["H", 0.3333, 0.5, 0.2695], ["H", 0.5, 0.8333, 0.2695], ["H", 0.5, 0.3333, 0.2695], ["H", 0.6667, 0.6667, 0.2695], ["H", 0.8333, 0.0, 0.2695], ["H", 0.6667, 0.1667, 0.2695], ["H", 0.8333, 0.5, 0.2695], ["H", 0.0, 0.8333, 0.2695], ["H", 0.0, 0.3333, 0.2695], ["Be", 0.1239, 0.9302, 0.7998], ["Ti", 0.5323, 0.1861, 0.6904], ["O", 0.3727, 0.6434, 0.7581], ["Be", 0.913, 0.0475, 0.8422], ["O", 0.5187, 0.978, 0.8055], ["O", 0.4017, 0.086, 0.8679], ["O", 0.087, 0.9918, 0.7712], ["Be", 0.3194, 0.7524, 0.7449], ["Be", 0.542, 0.2335, 0.8801], ["Be", 0.2968, 0.2116, 0.9011], ["O", 0.5046, 0.324, 0.7129], ["Be", 0.678, 0.1971, 0.9516], ["O", 0.9817, 0.5218, 0.8687], ["Be", 0.0139, 0.4911, 0.9017], ["O", 0.5729, 0.6135, 0.7161], ["O", 0.0754, 0.6524, 0.9174], ["O", 0.7972, 0.4508, 0.8035], ["Be", 0.5743, 0.908, 0.8288], ["Be", 0.2588, 0.4417, 0.8838], ["Be", 0.5036, 0.0188, 0.9297], ["Be", 0.9306, 0.4433, 0.7912], ["O", 0.3139, 0.155, 0.9642], ["O", 0.6067, 0.5859, 0.9053], ["O", 0.8072, 0.0262, 0.7158], ["Be", 0.4949, 0.299, 0.7506], ["Be", 0.0384, 0.2745, 0.8026], ["O", 0.9944, 0.8291, 0.8224], ["O", 0.3459, 0.2873, 0.7645], ["O", 0.6509, 0.3253, 0.6627], ["O", 0.876, 0.8212, 0.7225], ["O", 0.3317, 0.1709, 0.6662], ["Be", 0.38, 0.1422, 0.8295], ["Be", 0.4593, 0.4323, 0.6975], ["Be", 0.5392, 0.1204, 0.7933], ["Be", 0.868, 0.8339, 0.9503], ["Be", 0.7228, 0.8859, 0.8023], ["O", 0.9933, 0.4651, 0.7585], ["O", 0.868, 0.67, 0.8696], ["O", 0.3713, 0.6908, 0.6676], ["Be", 0.1525, 0.2903, 0.7043], ["O", 0.3018, 0.8671, 0.7648], ["O", 0.8392, 0.6508, 0.6647], ["O", 0.1545, 0.1507, 0.717], ["Be", 0.7775, 0.6723, 0.8992], ["Be", 0.7132, 0.8886, 0.9235], ["O", 0.3395, 0.0306, 0.7111], ["Be", 0.0648, 0.4713, 0.8447], ["Be", 0.8116, 0.1775, 0.9104], ["Be", 0.3091, 0.6813, 0.8443], ["O", 0.074, 0.252, 0.7688], ["O", 0.8613, 0.6812, 0.9631], ["Ti", 0.4206, 0.5047, 0.7488], ["O", 0.5571, 0.7605, 0.8099], ["Be", 0.4476, 0.8398, 0.8934], ["Be", 0.3955, 0.9909, 0.7419], ["Be", 0.9264, 0.5902, 0.9415], ["Be", 0.5227, 0.6632, 0.6816], ["O", 0.491, 0.0099, 0.6648], ["Be", 0.1833, 0.0239, 0.948], ["O", 0.2339, 0.2877, 0.8809], ["O", 0.9977, 0.303, 0.7119], ["O", 0.1829, 0.8533, 0.9621], ["O", 0.659, 0.3311, 0.9634], ["O", 0.4123, 0.5028, 0.7992], ["O", 0.8423, 0.8257, 0.915], ["Be", 0.8251, 0.1725, 0.7009], ["Be", 0.8497, 0.7025, 0.834], ["Be", 0.8133, 0.4924, 0.876], ["O", 0.1454, 0.3722, 0.9617], ["O", 0.6811, 0.3543, 0.8632], ["O", 0.0083, 0.3965, 0.8145], ["O", 0.5332, 0.0394, 0.9639], ["O", 0.6133, 0.4759, 0.7609], ["Be", 0.9778, 0.348, 0.95], ["O", 0.3149, 0.4229, 0.715], ["Be", 0.0457, 0.8906, 0.855], ["O", 0.1615, 0.8505, 0.8708], ["O", 0.9747, 0.4938, 0.9639], ["Be", 0.0413, 0.6923, 0.8813], ["Be", 0.5625, 0.6186, 0.8128], ["O", 0.6635, 0.8106, 0.6666], ["Be", 0.32, 0.9272, 0.8501], ["O", 0.9513, 0.3396, 0.9145], ["O", 0.289, 0.7039, 0.8111], ["O", 0.8063, 0.921, 0.7726], ["Be", 0.8105, 0.0421, 0.7529], ["Be", 0.2774, 0.9763, 0.8946], ["Be", 0.344, 0.8703, 0.7983], ["O", 0.648, 0.149, 0.916], ["O", 0.4928, 0.512, 0.6652], ["O", 0.5102, 0.4901, 0.9621], ["O", 0.9827, 0.4869, 0.6648], ["O", 0.8263, 0.043, 0.9089], ["O", 0.7516, 0.9736, 0.8325], ["O", 0.854, 0.6904, 0.7679], ["Be", 0.2651, 0.5179, 0.9445], ["Be", 0.7407, 0.5505, 0.7891], ["O", 0.1844, 0.6829, 0.7193], ["Be", 0.6799, 0.1843, 0.745], ["O", 0.5549, 0.8052, 0.9093], ["O", 0.4157, 0.8363, 0.8589], ["O", 0.0143, 0.9815, 0.9625], ["O", 0.1798, 0.8305, 0.6648], ["Be", 0.0281, 0.5714, 0.7324], ["O", 0.535, 0.2294, 0.8149], ["Ti", 0.3172, 0.8222, 0.692], ["Ti", 0.7612, 0.6167, 0.7323], ["O", 0.8312, 0.2058, 0.9642], ["O", 0.7162, 0.8456, 0.9608], ["O", 0.3603, 0.895, 0.9149], ["O", 0.2105, 0.052, 0.9129], ["O", 0.3003, 0.6673, 0.9602], ["O", 0.4494, 0.8794, 0.7223], ["Ti", 0.8388, 0.9073, 0.6922], ["O", 0.1438, 0.3374, 0.6658], ["Be", 0.3512, 0.3327, 0.7988], ["O", 0.8536, 0.193, 0.6646], ["O", 0.9857, 0.9922, 0.6648], ["O", 0.4727, 0.2886, 0.9071], ["Be", 0.1821, 0.2256, 0.8475], ["O", 0.2773, 0.9682, 0.8177], ["O", 0.3018, 0.2328, 0.8267], ["O", 0.8851, 0.5578, 0.7157], ["Ti", 0.5966, 0.4377, 0.9308], ["Be", 0.9138, 0.9738, 0.897], ["Be", 0.2499, 0.1045, 0.6991], ["Be", 0.3901, 0.6577, 0.7942], ["O", 0.7949, 0.518, 0.9156], ["O", 0.2214, 0.5274, 0.8595], ["Be", 0.2271, 0.7669, 0.9383], ["Be", 0.4982, 0.6405, 0.9104], ["Be", 0.6787, 0.3495, 0.8272], ["Be", 0.9233, 0.8739, 0.7627], ["Be", 0.8985, 0.5615, 0.6805], ["O", 0.6898, 0.1953, 0.7101], ["O", 0.5288, 0.1565, 0.758], ["O", 0.0403, 0.1899, 0.8311], ["O", 0.9823, 0.9845, 0.8663], ["Be", 0.0048, 0.3502, 0.6772], ["O", 0.3325, 0.5309, 0.9133], ["Be", 0.9821, 0.3125, 0.7495], ["O", 0.8031, 0.1794, 0.7611], ["O", 0.7006, 0.618, 0.8186], ["Be", 0.153, 0.1564, 0.7553]]}, "structure_after_r2scan": {"lattice_angstrom": [[9.228, 5.328, 0.0], [-9.228, 5.328, 0.0], [0.0, 0.0, 43.684]], "sites_fractional": [["Si", 0.9987, 0.4956, 0.6258], ["Si", 0.1669, 0.8314, 0.628], ["Si", 0.9987, 0.996, 0.6269], ["Si", 0.164, 0.3311, 0.6282], ["Si", 0.3326, 0.6664, 0.6279], ["Si", 0.3322, 0.1674, 0.6291], ["Si", 0.4996, 0.4958, 0.6268], ["Si", 0.6659, 0.8252, 0.6278], ["Si", 0.4993, 0.9994, 0.6271], ["Si", 0.6644, 0.3279, 0.626], ["Si", 0.8344, 0.6606, 0.6274], ["Si", 0.8346, 0.1664, 0.6274], ["C", 0.1658, 0.6643, 0.613], ["C", 0.3323, 0.0006, 0.6136], ["C", 0.1657, 0.165, 0.6141], ["C", 0.3327, 0.4983, 0.6141], ["C", 0.5016, 0.8318, 0.6139], ["C", 0.4977, 0.33, 0.6129], ["C", 0.667, 0.6619, 0.613], ["C", 0.8307, 0.996, 0.614], ["C", 0.6671, 0.1631, 0.6125], ["C", 0.8319, 0.4954, 0.6123], ["C", 0.9996, 0.8302, 0.6132], ["C", 0.0002, 0.331, 0.6121], ["Si", 0.1665, 0.6663, 0.5699], ["Si", 0.3329, 0.0006, 0.5702], ["Si", 0.1668, 0.1664, 0.5702], ["Si", 0.3328, 0.4997, 0.5702], ["Si", 0.5006, 0.8332, 0.5701], ["Si", 0.4991, 0.3323, 0.5697], ["Si", 0.6668, 0.6658, 0.5697], ["Si", 0.8322, 0.9991, 0.5701], ["Si", 0.6669, 0.1659, 0.5696], ["Si", 0.833, 0.4992, 0.5694], ["Si", 0.0001, 0.8326, 0.5699], ["Si", 0.0001, 0.333, 0.5694], ["C", 0.1667, 0.5, 0.5554], ["C", 0.3333, 0.8333, 0.5554], ["C", 0.1667, 1.0, 0.5554], ["C", 0.3333, 0.3333, 0.5554], ["C", 0.5, 0.6667, 0.5554], ["C", 0.5, 0.1667, 0.5554], ["C", 0.6667, 0.5, 0.5554], ["C", 0.8333, 0.8333, 0.5554], ["C", 0.6667, 1.0, 0.5554], ["C", 0.8333, 0.3333, 0.5554], ["C", 0.0, 0.6667, 0.5554], ["C", 0.0, 0.1667, 0.5554], ["Si", 0.1667, 0.5, 0.5121], ["Si", 0.3333, 0.8333, 0.5121], ["Si", 0.1667, 1.0, 0.5121], ["Si", 0.3333, 0.3333, 0.5121], ["Si", 0.5, 0.6667, 0.5121], ["Si", 0.5, 0.1667, 0.5121], ["Si", 0.6667, 0.5, 0.5121], ["Si", 0.8333, 0.8333, 0.5121], ["Si", 0.6667, 1.0, 0.5121], ["Si", 0.8333, 0.3333, 0.5121], ["Si", 0.0, 0.6667, 0.5121], ["Si", 0.0, 0.1667, 0.5121], ["C", 0.1667, 0.6667, 0.4976], ["C", 0.3333, 0.0, 0.4976], ["C", 0.1667, 0.1667, 0.4976], ["C", 0.3333, 0.5, 0.4976], ["C", 0.5, 0.8333, 0.4976], ["C", 0.5, 0.3333, 0.4976], ["C", 0.6667, 0.6667, 0.4976], ["C", 0.8333, 0.0, 0.4976], ["C", 0.6667, 0.1667, 0.4976], ["C", 0.8333, 0.5, 0.4976], ["C", 0.0, 0.8333, 0.4976], ["C", 0.0, 0.3333, 0.4976], ["Si", 0.1667, 0.6667, 0.4544], ["Si", 0.3333, 0.0, 0.4544], ["Si", 0.1667, 0.1667, 0.4544], ["Si", 0.3333, 0.5, 0.4544], ["Si", 0.5, 0.8333, 0.4544], ["Si", 0.5, 0.3333, 0.4544], ["Si", 0.6667, 0.6667, 0.4544], ["Si", 0.8333, 0.0, 0.4544], ["Si", 0.6667, 0.1667, 0.4544], ["Si", 0.8333, 0.5, 0.4544], ["Si", 0.0, 0.8333, 0.4544], ["Si", 0.0, 0.3333, 0.4544], ["C", 1.0, 0.5, 0.4401], ["C", 0.1667, 0.8333, 0.4401], ["C", 0.0, 0.0, 0.4401], ["C", 0.1667, 0.3333, 0.4401], ["C", 0.3333, 0.6667, 0.4401], ["C", 0.3333, 0.1667, 0.4401], ["C", 0.5, 0.5, 0.4401], ["C", 0.6667, 0.8333, 0.4401], ["C", 0.5, 1.0, 0.4401], ["C", 0.6667, 0.3333, 0.4401], ["C", 0.8333, 0.6667, 0.4401], ["C", 0.8333, 0.1667, 0.4401], ["Si", 1.0, 0.5, 0.3968], ["Si", 0.1667, 0.8333, 0.3968], ["Si", 0.0, 0.0, 0.3968], ["Si", 0.1667, 0.3333, 0.3968], ["Si", 0.3333, 0.6667, 0.3968], ["Si", 0.3333, 0.1667, 0.3968], ["Si", 0.5, 0.5, 0.3968], ["Si", 0.6667, 0.8333, 0.3968], ["Si", 0.5, 1.0, 0.3968], ["Si", 0.6667, 0.3333, 0.3968], ["Si", 0.8333, 0.6667, 0.3968], ["Si", 0.8333, 0.1667, 0.3968], ["C", 0.1667, 0.6667, 0.3823], ["C", 0.3333, 0.0, 0.3823], ["C", 0.1667, 0.1667, 0.3823], ["C", 0.3333, 0.5, 0.3823], ["C", 0.5, 0.8333, 0.3823], ["C", 0.5, 0.3333, 0.3823], ["C", 0.6667, 0.6667, 0.3823], ["C", 0.8333, 0.0, 0.3823], ["C", 0.6667, 0.1667, 0.3823], ["C", 0.8333, 0.5, 0.3823], ["C", 0.0, 0.8333, 0.3823], ["C", 0.0, 0.3333, 0.3823], ["H", 0.1667, 0.6667, 0.3578], ["H", 0.3333, 0.0, 0.3578], ["H", 0.1667, 0.1667, 0.3578], ["H", 0.3333, 0.5, 0.3578], ["H", 0.5, 0.8333, 0.3578], ["H", 0.5, 0.3333, 0.3578], ["H", 0.6667, 0.6667, 0.3578], ["H", 0.8333, 0.0, 0.3578], ["H", 0.6667, 0.1667, 0.3578], ["H", 0.8333, 0.5, 0.3578], ["H", 0.0, 0.8333, 0.3578], ["H", 0.0, 0.3333, 0.3578], ["Si", 0.9949, 0.5009, 0.0013], ["Si", 0.1697, 0.8379, 0.0001], ["Si", 0.0041, 0.0013, 0.9995], ["Si", 0.1631, 0.3391, 0.9992], ["Si", 0.3283, 0.6695, 0.9982], ["Si", 0.3312, 0.1676, 0.0003], ["Si", 0.5028, 0.4999, 0.9992], ["Si", 0.6744, 0.8362, 0.9973], ["Si", 0.5032, 0.006, 0.0007], ["Si", 0.6638, 0.335, 0.0014], ["Si", 0.839, 0.6691, 0.0008], ["Si", 0.8324, 0.1716, 0.0012], ["C", 0.1647, 0.6684, 0.0142], ["C", 0.3355, 0.0021, 0.0149], ["C", 0.1651, 0.1719, 0.0137], ["C", 0.3348, 0.5041, 0.0122], ["C", 0.5019, 0.8344, 0.0114], ["C", 0.4982, 0.3341, 0.0148], ["C", 0.6692, 0.6687, 0.0133], ["C", 0.8358, 0.0038, 0.0131], ["C", 0.667, 0.17, 0.0158], ["C", 0.8307, 0.501, 0.0153], ["C", 0.003, 0.8361, 0.0152], ["C", 0.9991, 0.3363, 0.0153], ["Si", 0.1663, 0.6671, 0.0575], ["Si", 0.3337, 0.0002, 0.0577], ["Si", 0.1658, 0.1677, 0.0572], ["Si", 0.3336, 0.5006, 0.0568], ["Si", 0.5004, 0.8329, 0.0565], ["Si", 0.4995, 0.3332, 0.0577], ["Si", 0.6671, 0.6671, 0.057], ["Si", 0.8339, 0.0005, 0.0571], ["Si", 0.6666, 0.1673, 0.0583], ["Si", 0.8327, 0.5002, 0.0581], ["Si", 0.0007, 0.8338, 0.0579], ["Si", 0.9999, 0.3335, 0.058], ["C", 0.1667, 0.5, 0.0719], ["C", 0.3333, 0.8333, 0.0719], ["C", 0.1667, 1.0, 0.0719], ["C", 0.3333, 0.3333, 0.0719], ["C", 0.5, 0.6667, 0.0719], ["C", 0.5, 0.1667, 0.0719], ["C", 0.6667, 0.5, 0.0719], ["C", 0.8333, 0.8333, 0.0719], ["C", 0.6667, 1.0, 0.0719], ["C", 0.8333, 0.3333, 0.0719], ["C", 0.0, 0.6667, 0.0719], ["C", 0.0, 0.1667, 0.0719], ["Si", 0.1667, 0.5, 0.1153], ["Si", 0.3333, 0.8333, 0.1153], ["Si", 0.1667, 1.0, 0.1153], ["Si", 0.3333, 0.3333, 0.1153], ["Si", 0.5, 0.6667, 0.1153], ["Si", 0.5, 0.1667, 0.1153], ["Si", 0.6667, 0.5, 0.1153], ["Si", 0.8333, 0.8333, 0.1153], ["Si", 0.6667, 1.0, 0.1153], ["Si", 0.8333, 0.3333, 0.1153], ["Si", 0.0, 0.6667, 0.1153], ["Si", 0.0, 0.1667, 0.1153], ["C", 0.1667, 0.6667, 0.1297], ["C", 0.3333, 0.0, 0.1297], ["C", 0.1667, 0.1667, 0.1297], ["C", 0.3333, 0.5, 0.1297], ["C", 0.5, 0.8333, 0.1297], ["C", 0.5, 0.3333, 0.1297], ["C", 0.6667, 0.6667, 0.1297], ["C", 0.8333, 0.0, 0.1297], ["C", 0.6667, 0.1667, 0.1297], ["C", 0.8333, 0.5, 0.1297], ["C", 0.0, 0.8333, 0.1297], ["C", 0.0, 0.3333, 0.1297], ["Si", 0.1667, 0.6667, 0.1729], ["Si", 0.3333, 0.0, 0.1729], ["Si", 0.1667, 0.1667, 0.1729], ["Si", 0.3333, 0.5, 0.1729], ["Si", 0.5, 0.8333, 0.1729], ["Si", 0.5, 0.3333, 0.1729], ["Si", 0.6667, 0.6667, 0.1729], ["Si", 0.8333, 0.0, 0.1729], ["Si", 0.6667, 0.1667, 0.1729], ["Si", 0.8333, 0.5, 0.1729], ["Si", 0.0, 0.8333, 0.1729], ["Si", 0.0, 0.3333, 0.1729], ["C", 1.0, 0.5, 0.1872], ["C", 0.1667, 0.8333, 0.1872], ["C", 0.0, 0.0, 0.1872], ["C", 0.1667, 0.3333, 0.1872], ["C", 0.3333, 0.6667, 0.1872], ["C", 0.3333, 0.1667, 0.1872], ["C", 0.5, 0.5, 0.1872], ["C", 0.6667, 0.8333, 0.1872], ["C", 0.5, 1.0, 0.1872], ["C", 0.6667, 0.3333, 0.1872], ["C", 0.8333, 0.6667, 0.1872], ["C", 0.8333, 0.1667, 0.1872], ["Si", 1.0, 0.5, 0.2306], ["Si", 0.1667, 0.8333, 0.2306], ["Si", 0.0, 0.0, 0.2306], ["Si", 0.1667, 0.3333, 0.2306], ["Si", 0.3333, 0.6667, 0.2306], ["Si", 0.3333, 0.1667, 0.2306], ["Si", 0.5, 0.5, 0.2306], ["Si", 0.6667, 0.8333, 0.2306], ["Si", 0.5, 1.0, 0.2306], ["Si", 0.6667, 0.3333, 0.2306], ["Si", 0.8333, 0.6667, 0.2306], ["Si", 0.8333, 0.1667, 0.2306], ["C", 0.1667, 0.6667, 0.245], ["C", 0.3333, 0.0, 0.245], ["C", 0.1667, 0.1667, 0.245], ["C", 0.3333, 0.5, 0.245], ["C", 0.5, 0.8333, 0.245], ["C", 0.5, 0.3333, 0.245], ["C", 0.6667, 0.6667, 0.245], ["C", 0.8333, 0.0, 0.245], ["C", 0.6667, 0.1667, 0.245], ["C", 0.8333, 0.5, 0.245], ["C", 0.0, 0.8333, 0.245], ["C", 0.0, 0.3333, 0.245], ["H", 0.1667, 0.6667, 0.2695], ["H", 0.3333, 0.0, 0.2695], ["H", 0.1667, 0.1667, 0.2695], ["H", 0.3333, 0.5, 0.2695], ["H", 0.5, 0.8333, 0.2695], ["H", 0.5, 0.3333, 0.2695], ["H", 0.6667, 0.6667, 0.2695], ["H", 0.8333, 0.0, 0.2695], ["H", 0.6667, 0.1667, 0.2695], ["H", 0.8333, 0.5, 0.2695], ["H", 0.0, 0.8333, 0.2695], ["H", 0.0, 0.3333, 0.2695], ["Be", 0.1428, 0.9237, 0.8004], ["Ti", 0.5448, 0.1705, 0.6914], ["O", 0.3764, 0.6153, 0.7553], ["Be", 0.9298, 0.0353, 0.8398], ["O", 0.5335, 0.9684, 0.8044], ["O", 0.4076, 0.0736, 0.8691], ["O", 0.1103, 0.9844, 0.7709], ["Be", 0.3229, 0.7315, 0.7437], ["Be", 0.5554, 0.2138, 0.8838], ["Be", 0.304, 0.2033, 0.9016], ["O", 0.5129, 0.3091, 0.7128], ["Be", 0.6761, 0.1926, 0.9516], ["O", 0.9858, 0.5144, 0.8691], ["Be", 0.0156, 0.4839, 0.9022], ["O", 0.6125, 0.6253, 0.7172], ["O", 0.0759, 0.6451, 0.9177], ["O", 0.8053, 0.4513, 0.8066], ["Be", 0.6223, 0.9059, 0.8157], ["Be", 0.2596, 0.4282, 0.884], ["Be", 0.5014, 0.011, 0.9299], ["Be", 0.9311, 0.4318, 0.7924], ["O", 0.3123, 0.1515, 0.9642], ["O", 0.6046, 0.5762, 0.9042], ["O", 0.8179, 0.0075, 0.7147], ["Be", 0.5074, 0.2848, 0.75], ["Be", 0.0483, 0.2663, 0.8026], ["O", 0.0099, 0.8283, 0.8229], ["O", 0.3625, 0.2814, 0.7635], ["O", 0.6541, 0.3131, 0.663], ["O", 0.9119, 0.8116, 0.7209], ["O", 0.3395, 0.1899, 0.6677], ["Be", 0.3916, 0.1278, 0.8314], ["Be", 0.426, 0.3555, 0.6889], ["Be", 0.5442, 0.1072, 0.793], ["Be", 0.8665, 0.8278, 0.95], ["Be", 0.7537, 0.8282, 0.8004], ["O", 0.9824, 0.4402, 0.7591], ["O", 0.8638, 0.6568, 0.8687], ["O", 0.3392, 0.6839, 0.6651], ["Be", 0.1542, 0.2794, 0.7038], ["O", 0.3124, 0.8483, 0.765], ["O", 0.8411, 0.6466, 0.6647], ["O", 0.1581, 0.1406, 0.7173], ["Be", 0.7756, 0.6639, 0.8983], ["Be", 0.7073, 0.8795, 0.9235], ["O", 0.3427, 0.0205, 0.711], ["Be", 0.0619, 0.452, 0.8456], ["Be", 0.811, 0.1706, 0.9104], ["Be", 0.306, 0.6587, 0.8436], ["O", 0.0853, 0.2435, 0.7691], ["O", 0.8599, 0.676, 0.9629], ["Ti", 0.4397, 0.4903, 0.7444], ["O", 0.57, 0.7482, 0.8026], ["Be", 0.4325, 0.8192, 0.8945], ["Be", 0.3977, 0.9689, 0.741], ["Be", 0.9247, 0.5832, 0.9418], ["Be", 0.5798, 0.6393, 0.6832], ["O", 0.4929, 0.0062, 0.6644], ["Be", 0.183, 0.0185, 0.9482], ["O", 0.245, 0.2788, 0.8806], ["O", 0.003, 0.2907, 0.7119], ["O", 0.1806, 0.8482, 0.9623], ["O", 0.6587, 0.3267, 0.9633], ["O", 0.4235, 0.4874, 0.8003], ["O", 0.8396, 0.8167, 0.9145], ["Be", 0.8346, 0.1557, 0.7006], ["Be", 0.8658, 0.6988, 0.8334], ["Be", 0.8149, 0.4825, 0.8763], ["O", 0.1436, 0.366, 0.9617], ["O", 0.686, 0.3393, 0.8645], ["O", 0.0053, 0.3797, 0.8151], ["O", 0.5353, 0.0358, 0.9638], ["O", 0.6326, 0.4686, 0.7606], ["Be", 0.9764, 0.3416, 0.9503], ["O", 0.3307, 0.407, 0.7112], ["Be", 0.053, 0.888, 0.8559], ["O", 0.1587, 0.8439, 0.8721], ["O", 0.9728, 0.4872, 0.9638], ["Be", 0.0455, 0.6848, 0.882], ["Be", 0.5707, 0.609, 0.8103], ["O", 0.6714, 0.7949, 0.6663], ["Be", 0.3174, 0.906, 0.8517], ["O", 0.9504, 0.3313, 0.9145], ["O", 0.3045, 0.6851, 0.8098], ["O", 0.8252, 0.8922, 0.7692], ["Be", 0.8177, 0.0133, 0.7521], ["Be", 0.278, 0.9672, 0.8954], ["Be", 0.3581, 0.8524, 0.7984], ["O", 0.6435, 0.1453, 0.915], ["O", 0.504, 0.495, 0.6649], ["O", 0.5096, 0.4873, 0.9618], ["O", 0.9855, 0.4805, 0.6639], ["O", 0.82, 0.0333, 0.9083], ["O", 0.7776, 0.9458, 0.8264], ["O", 0.8857, 0.6771, 0.7668], ["Be", 0.2648, 0.5107, 0.9449], ["Be", 0.7606, 0.5497, 0.7881], ["O", 0.1802, 0.6615, 0.72], ["Be", 0.6867, 0.1602, 0.7456], ["O", 0.5497, 0.7938, 0.9093], ["O", 0.3776, 0.8002, 0.8622], ["O", 0.0122, 0.9767, 0.9621], ["O", 0.1743, 0.8295, 0.665], ["Be", 0.0257, 0.5474, 0.7326], ["O", 0.5449, 0.2164, 0.8152], ["Ti", 0.3036, 0.8014, 0.6913], ["Ti", 0.7807, 0.6073, 0.7323], ["O", 0.8286, 0.1999, 0.9637], ["O", 0.7142, 0.8405, 0.9605], ["O", 0.3581, 0.8869, 0.9164], ["O", 0.213, 0.0451, 0.9133], ["O", 0.2992, 0.6609, 0.9602], ["O", 0.4446, 0.8611, 0.7202], ["Ti", 0.8514, 0.8872, 0.6922], ["O", 0.1453, 0.331, 0.6654], ["Be", 0.3645, 0.32, 0.7984], ["O", 0.8578, 0.1872, 0.6644], ["O", 0.9909, 0.9874, 0.6644], ["O", 0.4782, 0.2793, 0.9083], ["Be", 0.1968, 0.2202, 0.847], ["O", 0.2912, 0.9518, 0.8183], ["O", 0.3103, 0.2155, 0.8261], ["O", 0.8876, 0.5355, 0.7141], ["Ti", 0.5975, 0.4322, 0.9312], ["Be", 0.9095, 0.9649, 0.8966], ["Be", 0.2519, 0.0908, 0.7004], ["Be", 0.3976, 0.6347, 0.7918], ["O", 0.7957, 0.5117, 0.9156], ["O", 0.2178, 0.5028, 0.8585], ["Be", 0.2255, 0.7602, 0.9392], ["Be", 0.4961, 0.6299, 0.9104], ["Be", 0.6845, 0.3364, 0.8287], ["Be", 0.9528, 0.8619, 0.7599], ["Be", 0.9018, 0.5532, 0.6793], ["O", 0.6993, 0.1766, 0.7107], ["O", 0.5382, 0.1426, 0.7576], ["O", 0.0541, 0.1833, 0.8308], ["O", 0.9865, 0.9775, 0.8669], ["Be", 0.0064, 0.3422, 0.6769], ["O", 0.3298, 0.5209, 0.9134], ["Be", 0.9822, 0.2913, 0.7503], ["O", 0.8082, 0.1493, 0.7608], ["O", 0.7291, 0.6493, 0.8135], ["Be", 0.1618, 0.147, 0.7556]]}, "definitions": "The barrier for holes is the channel's valence edge less the insulator's, and that for electrons is the insulator's conduction edge less the channel's. By our own rule, the glass's valence edge passes over one filled level for every 20 anions, which in oxides usually puts it 0.2 to 0.7 eV under the highest, and with nitrogen can put it further. Its conduction edge passes over up to as many empty levels that are spread over fewer than ten atoms.", "run_times": ["r²SCAN and HSE06 on the channel's crystal (8 atoms): 8 s on 16 vCPUs (Intel Xeon).", "melt, quench and vibrations of the glass with PET-MAD, 6 runs (143 atoms): 4,485 to 5,767 s each on 4 vCPUs (AMD EPYC).", "r²SCAN relaxation of the glass in the DFT code, 6 runs (143 atoms): 129 to 551 s each on 16 vCPUs (AMD EPYC, Intel Xeon).", "levels of the glass in the DFT code, once with HSE06 and twice with dielectric-dependent PBE0, 6 runs (143 atoms): 207 to 788 s each on 16 vCPUs (AMD EPYC, Intel Xeon).", "melt and quench of the insulator on the channel with PET-MAD, 10 runs (312 atoms): 1,276 to 2,235 s each on 16 vCPUs (AMD EPYC, Intel Xeon).", "r²SCAN relaxation of the stack in the DFT code, 10 runs (408 atoms): 140 to 283 s each on 16 vCPUs (AMD EPYC, Intel Xeon)."]}